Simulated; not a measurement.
{"formula": "NiGeTe", "space_group": "Pmn2_1", "property": "orbital make-up of the electronic states", "method": {"name": "r²SCAN, with Löwdin's projections of the states", "program": "our DFT code", "known_error": "In our tests on 61 crystals, our DFT code and VASP agreed within 0.05 eV on a centre and 1 point on a share nine times in ten, but another choice of orbitals often changes a share by 10 to 60% of itself, and typically moves a centre by 0.1 eV, or by 0.3 for an early metal's d and 0.7 for a metal's p."}, "notes": ["Our DFT code projects the states on free atoms' orbitals, made orthogonal by Löwdin's method, and our own script averages over energy, so counts and shares are approximate.", "A shell's centre is the mean energy of the middle 80% of its filled states, over all its element's atoms, and its marks are the means around their 10% and 90% points. Its count includes its share of the bonds, so a formally empty shell has one too.", "Energies are from the Fermi level, and states are counted down to −12 eV, or −17 for Ge 4s, Ge 4p, Te 5s and Te 5p. A shell may have gaps between its marks, so its centre is a mean and needn't be a level. Weight in a distant band can pull a mark far out, and the centre too.", "Densities of states are of both spins, and are converged to about 5%, except beside narrow peaks and in dips. Those at the Fermi level are averaged over about 0.1 eV, so beside a steep edge they take in its tail.", "The rest of the states lies in shells that aren't named, such as most elements' outer s, or in no orbital, as between the atoms. Most metals' empty p shells aren't projected on, so their neighbours' counts and shares take in part of that weight.", "These states are calculated without spin–orbit coupling, which would split Te 5p."], "structure": {"cell": {"a": 3.73, "b": 5.052, "c": 6.086}, "sites": [["Ni", "2a", 0, 0.236, 0], ["Ge", "2a", 0, 0.0254, 0.3535], ["Te", "2a", 0, 0.4546, 0.6282]], "relaxed_in": "r²SCAN", "starting_structure": "a calculated one from the Alexandria database"}, "values": {"filled_shells": {"Ni 3d": {"electrons_per_atom": 8.8, "centre_eV": -2.49, "lower_mark_eV": -3.9, "upper_mark_eV": -1.5}, "Ge 4s": {"electrons_per_atom": 1.7, "centre_eV": -8.25, "lower_mark_eV": -10.7, "upper_mark_eV": -3.6}, "Ge 4p": {"electrons_per_atom": 2.6, "centre_eV": -3.24, "lower_mark_eV": -8.3, "upper_mark_eV": -1.0}, "Te 5s": {"electrons_per_atom": 1.8, "centre_eV": -12.0, "lower_mark_eV": -13.5, "upper_mark_eV": -6.4}, "Te 5p": {"electrons_per_atom": 4.1, "centre_eV": -3.85, "lower_mark_eV": -7.2, "upper_mark_eV": -1.0}}, "states_at_the_fermi_level_per_eV_per_atom": 0.39, "mean_states_per_eV_per_atom_in_ranges_from_the_fermi_level": {"−1.5 to 0 eV": 0.47, "−0.3 to 0 eV": 0.33, "0 to 0.3 eV": 0.4, "0 to 1.5 eV": 0.4}, "shares_at_the_fermi_level_percent": {"Ni 3d": 38, "Te 5p": 29, "Ge 4p": 18, "Ge 4s": 7, "Te 5s": 3, "the rest": 4}, "states_at_the_fermi_level_per_eV_per_atom_of_its_element": {"Ni 3d": 0.45, "Ge 4s": 0.085, "Ge 4p": 0.22, "Te 5s": 0.04, "Te 5p": 0.34}}, "ground_state": {"method": "r²SCAN", "program": "our DFT code", "energy_above_hull_meV_per_atom": 61, "magnetic_order": "none"}, "notes_on_the_results": {"notes": ["Within 1.5 eV of the Fermi level the density of states, per eV and atom and averaged over about 0.1 eV, is highest (1.03) at the lower end of that range. Within 1.5 eV of the Fermi level it is lowest (0.26) at −0.40 eV.", "The remaining notes are on the crystal's structure and ground state.", "Another structure of this formula, one built by analogy in space group Pbca, lies 35 meV per atom below the crystal."]}, "run_times": {"this_property": ["Our DFT code, r²SCAN single point with density of states (6 atoms, 420 k-points, 2,574-point k-mesh for the density of states): 25 s on 16 vCPUs (AMD EPYC)."]}}